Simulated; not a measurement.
{"formula": "Fe2TiSn", "space_group": "P4/mmm", "property": "optical response and colour of a metal", "method": {"name": "r²SCAN", "program": "dft", "known_error": "In our tests on 21 metals, its reflectance near 633 nm missed the measured one by 4 percentage points in the median, but by 19 to 28 in copper, TiN and AuAl₂, and in an earlier test by 38 in VN."}, "notes": ["The spectrum is that of independent particles, without local fields or spin–orbit coupling. The free electrons' damping isn't calculated, but taken as 0.1 eV. The transitions between bands are smeared by 0.1 eV, and their lifetimes, which would smooth peaks and dips, are left out.", "A reflectance is a flat surface's at normal incidence, and the colour is that of its mirror reflection in daylight. They and ε are means over polarisations. The film is free-standing and has that mean ε, and the sunlight is AM1.5G. The sphere is far smaller than the wavelength, and a value for a range is a mean over photon energy. The dip is the lowest clear local minimum from 390 to 750 nm, and its place is only rough.", "These are the figures of the magnetic order that is given, and can change much with that order. The plasma energy and colour can be far off if the moments are false.", "The lowest plasmon is taken as the first energy at which ε₁ rises through zero with an ε₂ under 2, or under 5 if that zero is sharp. The strongest peak of energy loss can lie far higher. Over 8 eV ε₁ often grazes zero, so the plasmon can be many eV wide, and another zero could have counted. Its energy hasn't been tested against measurement.", "The remaining notes are on the crystal's structure and ground state.", "r²SCAN puts the magnetic metals Cr, Fe and Co too low in energy beside many of their compounds, so one that has been made can seem unstable, most of all where that element is among its competing phases.", "r²SCAN can give a metal moments that are too large, or that the real one lacks, and can choose the wrong order."], "caution": "The crystal's structure or ground state is in some doubt; see the notes after the results.", "structure": {"cell": {"a": 3.99, "c": 3.863}, "sites": [["Fe", "2e", 0, 0.5, 0.5], ["Ti", "1a", 0, 0, 0], ["Sn", "1c", 0.5, 0.5, 0]], "relaxed_in": "r²SCAN", "starting_structure": "a calculated one from the Open Quantum Materials Database"}, "values": {"unscreened_plasma_energy_of_free_electrons_eV": 4.31, "least_unscreened_plasma_energy_over_polarisations_eV": 3.64, "polarisation_of_plasmon_and_onset": "along c", "lowest_plasmon_eV": 16.72, "interband_onset_eV": null, "reflectance_percent": {"450 nm": 44, "550 nm": 53, "633 nm": 57, "650 nm": 58}, "permittivity_at_633_nm": {"ε1": -3.5, "ε2": 19}, "dip_in_reflectance": {"wavelength_nm": 460, "reflectance_percent": 44}, "interband_ε2": {"0.5 eV": 54, "0.75 eV": 44, "1 eV": 31, "1.25 eV": 26, "1.5 eV": 25, "2 eV": 18, "3 eV": 15, "5 eV": 6.4}, "plasmonic_quality_−ε1/ε2_at_633_nm": 0.18, "colour_CIELAB": {"L*": 78, "a*": 2, "b*": 8, "C*": 8}, "sunlight_absorbed_by_an_opaque_piece_percent": 42, "daylight_through_a_10_nm_film_percent": 29, "width_of_hyperbolic_range_eV": 0.0, "absorption_of_a_small_sphere_in_water_um2_per_um3": {"400 to 700 nm": 16, "700 to 1350 nm": 5.2}, "mean_interband_ε2_from_800_to_2500_nm": 34}, "ground_state": {"method": "r²SCAN", "program": "dft", "energy_above_hull_meV_per_atom": 106, "magnetic_order": "ferrimagnetic"}, "notes_on_the_results": {"notes": ["The free electrons' plasma energy is 4.31 eV (3.6 across c and 5.4 along c). The plasmon is given for light polarised along c, where the crystal conducts best. That polarisation's ε₁ first rises through zero at 2.60 eV, but with an ε₂ of 9.5 that is too damped to count as a plasmon. The lowest zero that is sharp, or has little loss, is the plasmon at 16.72 eV.", "Up to 8 eV, the mean ε₂ of the transitions between bands has a local peak of 8.5 at 6.0 eV. For light polarised along c, the ε₂ of the transitions between bands is already over 1 at 0.3 eV, the lowest energy that is looked at, so no onset is given. A clear window, in which it stays under 1 just above the plasmon, is looked for only where the plasmon lies under 5 eV.", "At 633 nm, depending on the polarisation, it reflects 55% across c and 62% along c, a contrast of 8 points by the unrounded values.", "Between 0.5 and 5 eV, a small sphere of it in water absorbs with its most prominent peak at 4.98 eV, where its cross-section for each volume is 73 μm² per μm³ and ε is −1.1 + 5.6i. The sphere's plasmon needs ε₁ near −3.5 and a small ε₂.", "From 3.00 eV to 3.87 eV, ε₁ is negative for one polarisation and positive for another, and that is the widest of several such stretches. But to count as hyperbolic it has to be larger in size than ε₂ in both, and no such range is 0.05 eV wide. Within that stretch it comes nearest at 3.28 eV, where ε is −1.3 + 12i across c and 0.90 + 11i along c.", "The remaining notes are on the crystal's structure and ground state.", "The crystal's relaxation moved far from the starting structure.", "Another structure of this formula, a measured one (COD 1523643) in space group Fm-3m, lies 37 meV per atom below the crystal."]}, "run_times": {"this_property": ["r²SCAN single point with independent-particle optics (4 atoms, 3,528 k-points, 1,764-point k-mesh for the optics, 68 bands, k·p interpolation between the k-points, spin-polarised): 2.1 min on 4 vCPUs (Intel Xeon)."]}}